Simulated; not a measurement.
{"formula": "ZrTaPd4", "space_group": "Cmmm", "property": "electric field gradients and quadrupole couplings", "method": {"name": "r²SCAN", "program": "our DFT code", "known_error": "In our tests on 74 crystals, 83 quadrupole couplings of various elements lay typically 10% from the measured ones, and within 25% four times in five, though small ones can be far off."}, "notes": ["The gradients are for atoms at rest. Vzz is the tensor's principal value of largest size. A coupling is the size of eQVzz/h, for the isotope's tabulated quadrupole moment Q (Stone, IAEA, INDC(NDS)-0833, 2021). A site's number counts its element's sites in the structure's order.", "Spin–orbit coupling is left out, which can move the gradients at and beside Ta. In our tests it moved some heavy elements' by next to nothing, and Bi's in Bi₂Se₃ by over half."], "caution": "Some of these results are doubtful; see the notes after them.", "structure": {"cell": {"a": 4.806, "b": 8.547, "c": 4.8}, "sites": [["Zr", "2a", 0, 0, 0], ["Ta", "2c", 0.5, 0, 0.5], ["Pd", "4i", 0, 0.3399, 0], ["Pd", "4j", 0, 0.1644, 0.5]], "relaxed_in": "r²SCAN", "starting_structure": "a calculated one from the Alexandria database"}, "values": {"sites": {"Zr": {"Vzz_1e21_V_per_m2": 2.2, "asymmetry": 0.37, "isotope": "91Zr", "quadrupole_coupling_size_MHz": 9.35, "highest_NQR_line_MHz": 2.73}, "Ta": {"Vzz_1e21_V_per_m2": 2.07, "asymmetry": 0.8, "isotope": "181Ta", "quadrupole_coupling_size_MHz": 159, "highest_NQR_line_MHz": 31.7}, "Pd1": {"Vzz_1e21_V_per_m2": -9.13, "asymmetry": 0.26, "Vzz_axis": "along b (along its bonds to Pd and Zr)", "isotope": "105Pd", "quadrupole_coupling_size_MHz": 146, "highest_NQR_line_MHz": 43.1}, "Pd2": {"Vzz_1e21_V_per_m2": -7.62, "asymmetry": 0.32, "Vzz_axis": "along b (along its bonds to Pd and Ta)", "isotope": "105Pd", "quadrupole_coupling_size_MHz": 122, "highest_NQR_line_MHz": 35.8}}}, "ground_state": {"method": "r²SCAN", "program": "our DFT code", "energy_above_hull_meV_per_atom": 63, "magnetic_order": "none"}, "notes_on_the_results": {"notes": ["By Löwdin's projections, Pd1's d orbitals hold 9.24 electrons, and dxy + dx²−y² − (dxz + dyz)/2 − dz² is 0.00, with z along the axis of Vzz; Pd2's d orbitals hold 9.22 electrons, and dxy + dx²−y² − (dxz + dyz)/2 − dz² is +0.03, with z along the axis of Vzz. These counts move charge from anions to cations, so they compare only between sites with like neighbours, and to about 0.03 electron. A positive imbalance makes Vzz more positive, but uneven p orbitals, which aren't counted, often outweigh it.", "The gradient at Pd1 and Pd2 is what is left of large parts that cancel. In our repeats of gradients over 0.3 × 10²¹ V/m² that passed our other checks, our DFT code's and VASP's sizes differed by over a quarter at 3 of 36 sites of Pd and 12 of 55 of Pt.", "At Zr and Ta, a coarser mesh of k-points may change the gradient by up to a quarter, or by 0.04 × 10²¹ V/m² where it is small.", "Where the asymmetry is near 1, Vzz's sign and axis say little.", "The remaining notes are on the crystal's structure and ground state.", "The crystal's relaxation began in space group C2/m with 6 atoms in the primitive cell, and ended within 0.03 Å of the higher symmetry of space group Cmmm."]}, "run_times": {"this_property": ["Our DFT code, r²SCAN single point with electric field gradients (6 atoms, 4,000 k-points): 14 s on 16 vCPUs (AMD EPYC).", "Our DFT code, r²SCAN single point with electric field gradients (6 atoms, 1,890 k-points): 37 s on 4 vCPUs (AMD EPYC).", "Our DFT code, r²SCAN single point (6 atoms, 900 k-points): 26 s on 4 vCPUs (AMD EPYC).", "Together these used 7.9 vCPU-minutes."]}}